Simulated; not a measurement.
{"formula": "FeGa2SnO6", "space_group": "P1", "property": "magnetocrystalline anisotropy and orbital moments", "method": {"name": "r²SCAN with spin–orbit coupling, by second variation with a local stand-in for r²SCAN's exchange–correlation kernel in the spins' response", "program": "dft", "known_error": "On insulators with first-row d³ or high-spin d⁵ ions in our tests, it missed the measured anisotropy by up to 0.35 meV per magnetic atom."}, "notes": ["These values belong to the calculated collinear order, which may well not be the real one, and another order would have others.", "The finest k-mesh has 3,136 points, with 69 empty bands and a smearing of 0.1 eV.", "An element's sites are numbered as they come in the structure.", "The remaining notes are on the crystal's structure and ground state.", "In our tests on oxides, the gap in r²SCAN with a U missed measured ones by 0.5 eV on average, and was about as often too wide as too narrow.", "r²SCAN+U can choose the wrong magnetic order, or give one to a crystal that really has none."], "caution": "Some of these results are doubtful; see the notes after them.", "structure": {"cell": {"a": 5.134, "b": 5.171, "c": 5.454, "alpha": 117.47, "beta": 90.78, "gamma": 119.6}, "sites": [["Fe", "1a", 0, 0, 0], ["Ga", "1a", 0.2194, 0.4337, 0.6461], ["Ga", "1a", 0.7201, 0.4366, 0.1453], ["Sn", "1a", 0.5096, 0.0122, 0.5159], ["O", "1a", 0.1001, 0.5277, 0.3406], ["O", "1a", 0.3372, 0.2508, 0.8301], ["O", "1a", 0.4271, 0.24, 0.3302], ["O", "1a", 0.5888, 0.9072, 0.8305], ["O", "1a", 0.8188, 0.9097, 0.3389], ["O", "1a", 0.9246, 0.4998, 0.8301]], "relaxed_in": "r²SCAN+U (U = 2.5 eV on Fe)", "starting_structure": "a calculated one from the Alexandria database"}, "values": {"anisotropy_constant_MJ_per_m3": null}, "ground_state": {"method": "r²SCAN+U", "program": "dft", "energy_above_hull_meV_per_atom": 63, "magnetic_order": "ferromagnetic", "kind_of_order_is_decided_in_this_method": false}, "notes_on_the_results": {"notes": ["None of the figures below is given as a value, since r²SCAN loses the gap that the crystal has in its ground state.", "Spin–orbit coupling is added to the collinear state by second variation. In r²SCAN the spin moments within atomic spheres are Fe 3.40, O1 0.03, O2 0.04, O3 0.04, O4 0.06, O5 0.04, O6 0.04 μB. This calculation leaves out the U, so its moments and gap differ from the ground state's. The net spin moment gives μ₀M = 0.44 T.", "The easiest direction comes out as [1 0.48 0.53]. Spins along [0.40 1 −0.09] cost 0.89 meV per magnetic atom more, and along [−0.21 0.68 1], the hardest, 1.02. The barrier between the first two is K = 1.34 MJ/m³, to within about 0.01 from the k-points and their smearing.", "Orbital moments within atomic spheres, in second variation, with the spins along [1 0.48 0.53] and then along [0.40 1 −0.09], and positive where parallel to the atom's spin: Fe 0.056 and 0.039 μB.", "The remaining notes are on the crystal's structure and ground state.", "The magnetic order is undecided, since the lowest states are too close to rank with confidence.", "The gap depends on the order: in r²SCAN+U and on the same k-points, another state, with opposed spins and no net moment, has a gap that is 0.07 eV wider."]}, "run_times": {"this_property": ["r²SCAN single point with force-theorem magnetic anisotropy, 3 runs (10 atoms, spin-polarised): from 60 s (180 k-points) to 6.1 min (392 k-points, 3,136-point k-mesh for the non-self-consistent bands) on 16 vCPUs (AMD EPYC), summing to 8.9 min.", "pymatgen, Ewald sums of magnetic dipoles: 1 s on 4 vCPUs (Intel Xeon).", "Together these used 2.4 vCPU-hours."]}}